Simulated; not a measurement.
{"material": "amorphous Ge₄₀Ga₁₁Se₄₉", "family": "infrared chalcogenide glasses", "design": {"base": "Se", "second": "Ga", "second_percent": 11, "third": "Ge", "third_percent": 40, "fourth": null, "fourth_percent": 0}, "nominal_atomic_percent": {"Ga": 11.0, "Ge": 40.0, "Se": 49.0}, "method": "One cell of this glass, which learned potentials quenched from the melt and DFT then relaxed. One cell's values scatter about the glass's. The melts were cooled under a load, which was chosen to bring six trial glasses near their measured densities. So fast a quench leaves more disorder than a real glass has, and the composition may really crystallise or unmix. VASP then calculated the cells in r²SCAN+rVV10 at one k-point, without spin. A cell counts as relaxed if no force is over 0.15 eV/Å. A learned potential proposes how the ions follow a strain or a field, and directions in which it slides are pinned. That can leave one cell's modulus a fifth too high. The moduli are Voigt's averages, an upper bound. Neighbours are counted within 0.4 Å of the sum of their covalent radii but not across four-membered rings, and their means are over the atoms. The mean bond length averages each kind of bond's median. The formation energy is from the elements' crystals and molecules, whose runs had their own cutoff and k-meshes, with no correction. The electrons' responses are plain r²SCAN's. The spectrum is of independent electrons on a finer mesh, with the empty bands raised by HSE06's shift. Tauc's line is fitted where α is 100,000 to 400,000 per cm. The index is at 1550 nm, from that spectrum alone. The index leaves out the defects' absorption, below the Tauc gap or under 0.25 eV in r²SCAN. A nearly gapless cell's index can be a fifth from the others'.", "check_against_measurements": {"summary": "Against measurements on chalcogenide films and glasses, this method's mean error, and its root-mean-square error in a change, were: density 3% low and 4% (32 cases, and 1 with no value); Young's modulus 14% low and 20% (32 cases); index 7% high and 11% (18 cases); dielectric constant κ 4% high and 24% (8 cases, and 2 with no value); Tauc gap 22% low and 29% (27 cases). Over amorphous materials of all sorts, they were 1% high and 2% for 50 bond lengths, and 1% high and 13% for 53 coordination numbers. Between like materials the Tauc gap did no better than predicting no change. There were too few cases to judge dielectric constant κ. No formation energy or thermal conductivity was compared.", "properties": {"density": {"bar": "met", "least_change_taken_as_resolved": "10%"}, "Young's modulus": {"bar": "missed, with an error in a change of 20%, against a bar of 13% and 44% for predicting no change", "least_change_taken_as_resolved": "22%"}, "refractive index": {"bar": "missed, with an error in a change of 11%, against a bar of 3.5% and 22% for predicting no change", "least_change_taken_as_resolved": "13%"}, "mean bond length": {"bar": "missed, with an error in a change of 2.7% among films, against a bar of 2% and 22% for predicting no change", "least_change_taken_as_resolved": "4%"}, "mean coordination number": {"bar": "missed, with an error in a change of 13% (15% among films), against a bar of 10% and 69% for predicting no change", "least_change_taken_as_resolved": "17%"}}, "failed": {"Tauc gap, between like materials": "an error in a change of 29%, against a bar of 9% and 24% for predicting no change"}}, "atoms_in_the_cell": {"Ga": 10, "Ge": 39, "Se": 48}, "density_g_per_cm3": 4.8, "youngs_modulus_gpa": 31.158, "mean_coordination": 3.155, "mean_bond_length_angstrom": 2.489, "formation_energy_ev_per_atom": -0.22, "refractive_index": 3.441, "tauc_gap_ev": 0.999, "bulk_modulus_gpa": 23.292, "shear_modulus_gpa": 12.199, "hse06_gap_between_levels_at_gamma_ev": 0.334, "failures": ["It gave no response to a field. Its gap in r²SCAN is under 0.25 eV, which is too narrow for a finite field."], "structure_from_the_learned_potential": {"cubic_cell_side_angstrom": 13.628, "positions_angstrom": {"Ga": [[10.232, 11.207, 4.55], [10.014, 3.76, 11.273], [3.587, 11.328, 7.065], [6.666, 9.671, 11.742], [8.987, 0.985, 11.296], [2.217, 3.664, 7.548], [7.841, 0.137, 2.842], [4.268, 5.184, 4.117], [10.4, 12.526, 0.431], [7.671, 8.175, 4.776]], "Ge": [[3.873, 11.033, 10.553], [11.719, 1.393, 6.974], [1.967, 6.765, 9.478], [4.526, 1.08, 5.635], [4.473, 1.859, 3.273], [3.913, 11.85, 3.182], [11.532, 7.471, 4.356], [12.635, 4.437, 8.914], [9.388, 2.192, 7.896], [5.936, 2.146, 9.262], [0.381, 10.768, 0.417], [5.014, 6.722, 13.513], [13.609, 12.616, 2.194], [8.271, 6.487, 11.874], [10.764, 0.029, 5.015], [8.145, 4.549, 4.134], [10.941, 8.761, 1.614], [0.429, 1.911, 4.826], [8.952, 8.967, 8.941], [12.008, 7.767, 11.004], [12.334, 11.817, 10.449], [3.106, 8.618, 10.722], [2.105, 2.969, 11.035], [4.354, 10.809, 0.875], [1.041, 7.361, 7.272], [6.834, 4.282, 10.409], [3.502, 8.55, 0.678], [1.709, 5.153, 0.863], [3.396, 12.14, 12.667], [10.379, 5.043, 1.991], [4.045, 7.615, 4.063], [2.888, 8.49, 6.059], [8.028, 2.736, 5.876], [10.804, 1.548, 3.002], [5.777, 2.718, 6.881], [3.828, 1.143, 10.177], [2.012, 2.279, 2.799], [12.785, 9.004, 7.82], [11.498, 11.185, 7.04]], "Se": [[8.665, 10.004, 5.945], [7.868, 0.622, 9.066], [8.954, 8.893, 11.575], [11.793, 3.623, 3.543], [13.402, 13.156, 4.547], [8.572, 12.729, 12.577], [11.053, 7.449, 8.67], [12.854, 13.017, 7.978], [7.426, 6.096, 5.91], [0.159, 9.791, 9.872], [5.873, 3.833, 2.934], [2.013, 4.746, 3.433], [11.731, 10.714, 13.096], [5.788, 9.11, 3.606], [8.088, 0.404, 5.229], [9.027, 11.692, 2.351], [1.23, 2.709, 0.624], [1.058, 12.511, 12.398], [7.29, 6.524, 0.52], [10.635, 5.761, 12.411], [2.767, 12.559, 9.076], [4.358, 4.659, 6.508], [2.222, 8.157, 2.614], [5.362, 12.542, 6.059], [7.873, 2.981, 12.266], [1.769, 8.329, 12.697], [0.128, 5.892, 10.768], [12.036, 0.647, 1.065], [2.321, 1.342, 6.529], [0.325, 5.117, 6.721], [1.796, 10.581, 5.653], [9.052, 4.336, 9.053], [5.535, 0.077, 2.048], [0.542, 2.488, 9.112], [11.239, 1.763, 11.063], [3.947, 4.646, 13.439], [10.146, 11.171, 9.093], [6.604, 10.362, 0.352], [12.401, 6.698, 2.092], [2.274, 13.361, 1.951], [12.083, 9.871, 3.608], [4.727, 0.434, 12.27], [3.333, 4.733, 9.578], [8.815, 2.048, 1.819], [5.298, 7.6, 11.214], [4.481, 9.149, 7.69], [6.144, 11.081, 9.914], [9.329, 7.398, 3.108]]}}, "structure_relaxed_by_dft": {"cubic_cell_side_angstrom": 13.63, "positions_angstrom": {"Ga": [[10.174, 11.273, 4.356], [10.021, 3.772, 11.2], [3.624, 11.289, 7.066], [6.642, 9.693, 11.739], [8.986, 1.014, 11.237], [2.201, 3.642, 7.552], [7.815, 0.145, 2.844], [4.263, 5.139, 4.114], [10.338, 12.623, 0.406], [7.711, 8.201, 4.845]], "Ge": [[3.828, 10.969, 10.53], [11.787, 1.349, 6.995], [1.989, 6.692, 9.511], [4.483, 1.045, 5.585], [4.466, 1.857, 3.244], [3.884, 11.949, 3.143], [11.93, 7.501, 4.153], [12.599, 4.436, 8.902], [9.395, 2.224, 7.811], [5.932, 2.096, 9.23], [0.284, 10.683, 0.52], [5.071, 6.759, 13.56], [13.528, 12.622, 2.179], [8.249, 6.433, 11.906], [10.801, 13.603, 5.015], [8.113, 4.591, 4.147], [10.736, 8.825, 1.563], [0.417, 1.861, 4.792], [9.024, 9.003, 9.046], [12.076, 7.741, 11.065], [12.546, 11.699, 10.67], [3.103, 8.556, 10.748], [2.058, 2.808, 11.003], [4.286, 10.813, 0.865], [1.075, 7.332, 7.302], [6.806, 4.286, 10.301], [3.5, 8.53, 0.721], [1.692, 5.207, 0.88], [3.362, 12.124, 12.627], [10.382, 5.181, 1.976], [4.115, 7.572, 4.083], [2.952, 8.435, 6.083], [7.981, 2.735, 5.835], [10.786, 1.629, 3.071], [5.734, 2.686, 6.855], [3.808, 1.051, 10.058], [2.013, 2.279, 2.782], [12.831, 9.047, 7.826], [11.493, 11.293, 7.204]], "Se": [[8.748, 10.098, 5.913], [7.927, 0.614, 8.995], [8.916, 8.874, 11.64], [11.733, 3.76, 3.617], [13.422, 13.087, 4.55], [8.51, 12.793, 12.555], [11.103, 7.46, 8.717], [12.855, 13.065, 8.216], [7.357, 6.126, 5.964], [0.249, 9.715, 9.921], [5.872, 3.821, 2.91], [1.981, 4.721, 3.451], [11.653, 10.735, 13.072], [5.848, 9.083, 3.574], [8.12, 0.366, 5.23], [8.94, 11.67, 2.249], [1.21, 2.743, 0.61], [0.988, 12.532, 12.527], [7.341, 6.514, 0.591], [10.653, 5.757, 12.375], [2.679, 12.481, 9.072], [4.335, 4.656, 6.534], [2.24, 8.124, 2.673], [5.39, 12.554, 6.129], [7.861, 3.023, 12.192], [1.756, 8.348, 12.735], [0.133, 5.816, 10.773], [12.012, 0.695, 1.093], [2.28, 1.317, 6.527], [0.314, 5.101, 6.725], [1.858, 10.519, 5.619], [9.063, 4.36, 8.985], [5.536, 0.099, 1.971], [0.483, 2.463, 9.086], [11.255, 1.771, 11.046], [3.94, 4.712, 13.458], [10.28, 11.155, 9.339], [6.552, 10.377, 0.356], [12.4, 6.889, 1.734], [2.199, 13.382, 1.865], [12.081, 9.98, 3.463], [4.629, 0.453, 12.253], [3.32, 4.646, 9.638], [8.798, 2.07, 1.851], [5.321, 7.606, 11.24], [4.58, 9.125, 7.677], [6.115, 11.138, 9.933], [9.527, 7.327, 3.316]]}}, "run_times": ["melt and quench on a learned NEP in LAMMPS, and an anneal on PET-MAD-S 1.6, 6 runs (97 to 103 atoms): 1,045 to 1,122 s each on 4 vCPUs (AMD EPYC, Intel Xeon).", "r²SCAN+rVV10 relaxation in VASP, 6 runs (97 to 103 atoms): 272 to 1,297 s each on 16 vCPUs (AMD EPYC, Intel Xeon).", "r²SCAN response to a field in VASP, 3 runs (97 to 103 atoms): 1,000 to 2,904 s each on 16 vCPUs (AMD EPYC, Intel Xeon).", "r²SCAN+rVV10 force constants in VASP, 3 runs (97 to 103 atoms): 396 to 624 s each on 16 vCPUs (AMD EPYC).", "r²SCAN+rVV10 elastic constants in VASP, 6 runs (97 to 103 atoms): 692 to 1,267 s each on 16 vCPUs (AMD EPYC, Intel Xeon).", "HSE06 levels in VASP, 4 runs (97 to 103 atoms): 129 to 187 s each on 16 vCPUs (AMD EPYC, Intel Xeon).", "r²SCAN optical spectrum in VASP, 4 runs (97 to 103 atoms): 349 to 533 s each on 16 vCPUs (AMD EPYC, Intel Xeon).", "r²SCAN response to a field in VASP, with no result: 75 s on 16 vCPUs (AMD EPYC)."]}